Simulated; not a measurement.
{"material": "amorphous Mo₇₂Al₂₈", "family": "amorphous metals", "design": {"base": "Mo", "second": "Al", "second_percent": 28, "third": null, "third_percent": 0, "fourth": null, "fourth_percent": 0}, "nominal_atomic_percent": {"Al": 28.0, "Mo": 72.0}, "method": "One cell of this glass, which learned potentials quenched from the melt and DFT then relaxed. One cell's values scatter about the glass's. So fast a quench leaves more disorder than a real glass has, and the composition may really crystallise or unmix. VASP then calculated the cells in r²SCAN at one k-point, without spin. A cell counts as relaxed if no force is over 0.15 eV/Å. A learned potential proposes how the ions follow a strain, and directions in which it slides are pinned. That can leave one cell's modulus a fifth too high. The moduli are Voigt's averages, an upper bound. Neighbours are counted within the mean of their solid-angle shells, and their means are over the atoms. The mean bond length is over all those pairs. The check against measurements used each kind of bond's median instead, and not this mean. The formation energy is from the elements' crystals and molecules, whose runs had their own cutoff and k-meshes, with no correction.", "check_against_measurements": {"summary": "Against measurements on amorphous metals, this method's mean error, and its root-mean-square error in a change, were: density 3% high and 9% (31 cases); Young's modulus 9% low and 17% (58 cases, and 2 with no value). Over amorphous materials of all sorts, they were 1% high and 2% for 50 bond lengths, and 1% high and 13% for 53 coordination numbers. No formation energy or thermal conductivity was compared. Magnetisations were compared almost only for alloys rich in Fe, Co and Ni. The spins start parallel, so a dilute alloy can keep a moment here and really be no ferromagnet, as Co₄₅Y₅₅ did, with 0.12 T.", "properties": {"density": {"bar": "missed, with an error in a change of 9%, against a bar of 5.5% and 80% for predicting no change", "least_change_taken_as_resolved": "10%"}, "Young's modulus": {"bar": "missed, with an error in a change of 17% (20% among films), against a bar of 11% and 81% for predicting no change", "least_change_taken_as_resolved": "22%"}}}, "atoms_in_the_cell": {"Al": 28, "Mo": 72}, "density_g_per_cm3": 8.089, "youngs_modulus_gpa": null, "mean_coordination": 12.56, "mean_bond_length_angstrom": 2.86, "formation_energy_ev_per_atom": 0.09, "bulk_modulus_gpa": null, "shear_modulus_gpa": null, "failures": [], "structure_from_the_learned_potential": {"cubic_cell_side_angstrom": 11.632, "positions_angstrom": {"Al": [[6.821, 8.227, 10.57], [9.002, 3.915, 2.696], [4.906, 7.995, 6.513], [6.511, 11.536, 4.585], [0.846, 0.865, 7.303], [11.549, 10.872, 3.521], [11.296, 9.079, 1.885], [4.82, 3.883, 8.374], [8.775, 5.999, 0.226], [4.013, 11.6, 9.596], [0.695, 3.665, 10.236], [7.058, 9.121, 5.286], [7.258, 10.92, 0.481], [9.204, 10.976, 5.233], [8.695, 1.692, 4.027], [10.803, 1.79, 11.118], [5.807, 3.968, 3.78], [8.321, 6.836, 5.485], [2.083, 7.645, 9.299], [10.936, 3.783, 6.06], [7.712, 3.479, 8.064], [11.191, 7.369, 6.193], [1.485, 6.08, 3.011], [4.183, 8.22, 2.339], [11.627, 6.161, 10.766], [6.288, 5.48, 6.731], [7.049, 3.055, 10.447], [3.407, 6.746, 4.639]], "Mo": [[10.762, 4.102, 0.782], [3.5, 2.636, 10.332], [4.391, 9.048, 8.986], [7.191, 5.558, 9.702], [9.377, 7.222, 9.405], [8.096, 6.449, 2.859], [2.875, 3.893, 3.443], [4.828, 11.287, 2.412], [11.595, 10.019, 6.036], [8.137, 4.153, 5.231], [8.614, 10.865, 2.762], [5.999, 1.452, 8.542], [1.95, 1.095, 3.104], [4.286, 9.652, 4.527], [8.865, 9.842, 9.727], [6.56, 1.707, 2.589], [10.757, 1.534, 2.238], [9.236, 8.896, 6.894], [5.954, 6.757, 4.115], [4.907, 4.555, 11.237], [2.161, 9.845, 10.752], [2.161, 10.395, 8.084], [11.479, 8.797, 8.544], [4.24, 1.417, 4.438], [8.796, 8.574, 0.927], [1.689, 2.526, 5.41], [8.539, 0.959, 9.749], [6.779, 9.086, 2.594], [1.075, 8.4, 4.097], [3.514, 1.476, 7.38], [1.301, 5.459, 5.611], [9.006, 1.908, 6.595], [5.607, 1.211, 11.491], [11.263, 8.76, 11.051], [3.994, 7.285, 11.285], [2.735, 5.228, 9.857], [6.237, 6.849, 1.04], [10.527, 5.779, 4.223], [4.301, 5.57, 2.188], [0.667, 11.43, 0.732], [1.491, 2.443, 0.901], [4.862, 10.846, 6.773], [6.393, 10.611, 9.543], [3.945, 3.952, 5.803], [1.617, 1.11, 9.839], [1.902, 3.459, 7.842], [9.571, 4.102, 10.129], [7.45, 11.088, 7.267], [7.198, 7.982, 7.932], [10.71, 2.529, 8.447], [3.175, 0.402, 0.476], [0.192, 3.716, 3.259], [0.352, 5.632, 8.135], [2.134, 8.258, 6.584], [8.497, 1.851, 0.826], [4.259, 2.644, 1.67], [9.86, 11.074, 0.449], [6.12, 2.315, 6.014], [11.132, 1.232, 5.061], [10.039, 11.391, 7.64], [11.294, 11.231, 9.717], [3.292, 5.957, 7.297], [1.849, 7.701, 0.893], [6.871, 4.189, 1.13], [10.88, 6.539, 1.783], [2.283, 10.09, 2.284], [4.798, 9.853, 0.118], [1.994, 4.927, 0.728], [5.068, 6.59, 8.948], [9.249, 5.521, 7.487], [9.728, 8.606, 3.968], [2.224, 11.196, 5.299]]}}, "structure_relaxed_by_dft": {"cubic_cell_side_angstrom": 11.63, "positions_angstrom": {"Al": [[6.813, 8.224, 10.516], [9.083, 3.8, 2.8], [4.83, 8.055, 6.539], [6.535, 11.509, 4.608], [0.829, 0.804, 7.329], [11.582, 10.895, 3.571], [11.14, 9.2, 1.91], [4.808, 3.868, 8.38], [8.801, 5.995, 0.166], [3.986, 0.027, 9.624], [0.719, 3.671, 10.282], [6.978, 9.123, 5.422], [7.172, 10.939, 0.517], [9.166, 10.926, 5.231], [8.673, 1.619, 4.033], [10.819, 1.793, 11.11], [5.763, 3.928, 3.806], [8.283, 6.812, 5.47], [2.089, 7.663, 9.252], [10.928, 3.831, 6.025], [7.643, 3.469, 8.063], [11.101, 7.259, 6.22], [1.492, 6.13, 2.872], [4.21, 8.249, 2.25], [0.157, 6.133, 10.819], [6.259, 5.489, 6.721], [7.203, 3.076, 10.504], [3.385, 6.822, 4.56]], "Mo": [[10.762, 4.128, 0.843], [3.45, 2.698, 10.404], [4.412, 9.079, 9.056], [7.251, 5.562, 9.67], [9.584, 7.183, 9.296], [8.099, 6.364, 2.813], [2.888, 3.908, 3.394], [4.945, 11.275, 2.358], [11.575, 9.981, 6.062], [8.081, 4.085, 5.259], [8.692, 10.877, 2.711], [5.974, 1.49, 8.672], [1.96, 1.111, 3.09], [4.268, 9.694, 4.492], [8.844, 9.85, 9.662], [6.554, 1.684, 2.582], [10.799, 1.514, 2.225], [9.21, 8.902, 6.911], [5.941, 6.806, 4.047], [5.058, 4.559, 11.217], [2.207, 9.868, 10.726], [2.267, 10.363, 8.005], [11.534, 8.889, 8.472], [4.198, 1.294, 4.488], [8.692, 8.571, 0.943], [1.673, 2.494, 5.396], [8.591, 0.99, 9.723], [6.782, 9.111, 2.73], [0.939, 8.376, 4.104], [3.478, 1.486, 7.398], [1.356, 5.453, 5.548], [9.03, 1.941, 6.582], [5.629, 1.289, 11.453], [10.993, 8.626, 11.072], [3.909, 7.171, 11.297], [2.75, 5.231, 9.795], [6.256, 6.919, 1.051], [10.49, 5.802, 4.107], [4.385, 5.577, 2.192], [0.657, 11.322, 0.709], [1.433, 2.402, 0.899], [4.861, 10.902, 6.813], [6.4, 10.666, 9.541], [3.928, 3.874, 5.806], [1.599, 1.146, 9.86], [1.889, 3.483, 7.831], [9.644, 4.1, 10.102], [7.44, 11.167, 7.269], [7.172, 7.914, 7.919], [10.772, 2.559, 8.448], [3.202, 0.413, 0.539], [0.239, 3.691, 3.339], [0.352, 5.562, 8.16], [2.021, 8.169, 6.544], [8.533, 1.828, 0.875], [4.334, 2.683, 1.648], [9.784, 11.083, 0.359], [6.093, 2.3, 6.049], [11.096, 1.225, 5.082], [10.001, 11.43, 7.661], [11.341, 11.157, 9.749], [3.307, 5.942, 7.247], [1.682, 8.032, 0.854], [6.97, 4.144, 1.198], [10.821, 6.653, 1.767], [2.274, 10.079, 2.387], [4.735, 9.851, 0.043], [2.234, 4.849, 0.681], [5.044, 6.587, 8.965], [9.223, 5.439, 7.457], [9.688, 8.572, 3.987], [2.234, 11.18, 5.339]]}}, "notes_on_the_results": {"why_null": "Values of youngs_modulus_gpa, bulk_modulus_gpa and shear_modulus_gpa that aren't known to be sound are left out."}, "run_times": ["melt and quench on the learned potential PET-MAD-S 1.6, 6 runs (100 atoms): 3,412 to 6,664 s each on 4 vCPUs (AMD EPYC, Intel Xeon).", "r²SCAN relaxation in VASP, 6 runs (100 atoms): 921 to 2,307 s each on 16 vCPUs (AMD EPYC, Intel Xeon).", "r²SCAN elastic constants in VASP, 6 runs (100 atoms): 1,218 to 1,718 s each on 16 vCPUs (AMD EPYC, Intel Xeon)."]}